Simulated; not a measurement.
{"formula": "SrCa3Ru4O12", "space_group": "Pm", "property": "orbital make-up of the electronic states", "method": {"name": "r²SCAN, with Löwdin's projections of the states", "program": "our DFT code", "known_error": "In our tests on 61 crystals, our DFT code and VASP agreed within 0.05 eV on a centre and 1 point on a share nine times in ten, but another choice of orbitals often changes a share by 10 to 60% of itself, and typically moves a centre by 0.1 eV, or by 0.3 for an early metal's d and 0.7 for a metal's p."}, "notes": ["Our DFT code projects the states on free atoms' orbitals, made orthogonal by Löwdin's method, and our own script averages over energy, so counts and shares are approximate.", "A shell's centre is the mean energy of the middle 80% of its filled states, over all its element's atoms, and its marks are the means around their 10% and 90% points. Its count includes its share of the bonds, so a formally empty shell has one too.", "What a shell has below the lowest energy that is counted, as in the 2s bands of N, O and F, is left out, so its count can be short.", "Energies are from the Fermi level, and states are counted down to −12 eV. A shell may have gaps between its marks, so its centre is a mean and needn't be a level. Weight in a distant band can pull a mark far out, and the centre too.", "Densities of states are of both spins, and are converged to about 5%, except beside narrow peaks and in dips. Those at the Fermi level are averaged over about 0.1 eV, so beside a steep edge they take in its tail.", "The rest of the states lies in shells that aren't named, such as most elements' outer s, or in no orbital, as between the atoms. Most metals' empty p shells aren't projected on, so their neighbours' counts and shares take in part of that weight.", "The empty d shells of Sr and Ca are projected on for the shares, and not for the counts.", "The d shells of Sr and Ca are wide enough to take in part of the neighbours' states, so their weight at the Fermi level can be too high.", "The remaining notes are on the crystal's structure and ground state.", "Without a U, r²SCAN can turn an insulating oxide or halide with moments into a metal.", "r²SCAN can give a metal moments that are too large, or that the real one lacks, and can choose the wrong order."], "caution": "The crystal's structure or ground state is in some doubt; see the notes after the results.", "structure": {"cell": {"a": 5.409, "b": 7.715, "c": 5.54, "beta": 89.96}, "sites": [["Sr", "1a", -0.0012, 0, -0.0011], ["Ca", "1a", 0.4767, 0, 0.508], ["Ca", "1b", 0.5036, 0.5, 0.4032], ["Ca", "1b", 0.9784, 0.5, 0.8992], ["Ru", "2c", 0.49, 0.2527, 0.956], ["Ru", "2c", 0.9916, 0.2522, 0.4551], ["O", "1a", 0.5565, 0, 0.9287], ["O", "1a", 0.9018, 0, 0.4492], ["O", "1b", 0.0808, 0.5, 0.4749], ["O", "1b", 0.4006, 0.5, 0.984], ["O", "2c", 0.1984, 0.2156, 0.7448], ["O", "2c", 0.2936, 0.2074, 0.2553], ["O", "2c", 0.6952, 0.299, 0.6622], ["O", "2c", 0.7894, 0.2973, 0.1602]], "relaxed_in": "r²SCAN", "starting_structure": "a calculated one from the Materials Project"}, "values": {"filled_shells": {"Ru 4d": {"electrons_per_atom": 5.9, "centre_eV": -4.08, "lower_mark_eV": -7.3, "upper_mark_eV": -0.7}, "O 2p": {"electrons_per_atom": 5.0, "centre_eV": -4.49, "lower_mark_eV": -7.0, "upper_mark_eV": -2.0}}, "states_at_the_fermi_level_per_eV_per_atom": 0.34, "mean_states_per_eV_per_atom_in_ranges_from_the_fermi_level": {"−1.5 to 0 eV": 0.41, "−0.3 to 0 eV": 0.23, "0 to 0.3 eV": 0.38, "0 to 1.5 eV": 0.32}, "shares_at_the_fermi_level_percent": {"Ru 4d": 68, "O 2p": 28, "Ca 3d": 1, "the rest": 3}, "states_at_the_fermi_level_per_eV_per_atom_of_its_element": {"Sr 4d": 0.027, "Ca 3d": 0.028, "Ru 4d": 1.15, "O 2p": 0.16}}, "ground_state": {"method": "r²SCAN", "program": "our DFT code", "energy_above_hull_meV_per_atom": 8, "magnetic_order": "ferromagnetic"}, "notes_on_the_results": {"notes": ["Within 1.5 eV of the Fermi level the density of states, per eV and atom and averaged over about 0.1 eV, is highest (0.56) at −0.75 eV. It stays above half of that from −1.58 to −0.53 eV, which reaches beyond those 1.5 eV. Within 1.5 eV of the Fermi level it is lowest (0.13) at +1.35 eV.", "The remaining notes are on the crystal's structure and ground state.", "The ground state leaves out spin–orbit coupling, which is strong on Ru, and can change or remove the moments, and with them the order and any gap."]}, "run_times": {"this_property": ["Our DFT code, r²SCAN single point with density of states, 2 runs (20 atoms, 245 k-points, 1,296-point k-mesh for the density of states, spin-polarised): 4.6 to 4.9 min each on 16 vCPUs (AMD EPYC).", "Of these, the runs added for the analysis of the shells (methods run: r²SCAN) used 79 vCPU-minutes.", "Of these, the runs added for the analysis of the Fermi level (methods run: r²SCAN) used 73 vCPU-minutes.", "A calculation may also rest on runs that weren't added for it."]}}